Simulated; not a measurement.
{"material": "amorphous SiO₂/largely crystalline HfO₂ with an oxide layer of 50% Ge and 50% In", "family": "dipole layers between amorphous silica and largely crystalline hafnia", "design": {"dopant": "In", "codopant": "Ge", "share": 50}, "added_cations_1e14_per_cm2": {"Ge": 3.63, "In": 3.63}, "method": "Learned potentials made this structure. NEP89 quenched the two films, and PET-MAD relaxed them, and then, with every mass set to 25 u, melted the middle of the stack at 5000 K, held it at 3200 K for 4.5 ps, cooled it to 1400 K in 9 ps and then to 100 K, and relaxed it. r²SCAN at 500 eV (PAW, Γ point, dipole correction) then relaxed it for up to 12 steps, towards 0.12 eV/Å. Atoms tagged 0 stayed where the potentials put them, and those tagged 2 moved as one body. The undoped stacks' and crystalline oxides' values were calculated beforehand in the DFT code, with the same PAW files. A threshold shift is the vacuum step of a blank, which is the same stack with a layer of HfO₂, less this stack's.", "check_against_measurements": "This method missed its check: for six elements, differences between mean shifts were 0.32 V off, where 0.25 was allowed and predicting no change gives 0.44. That supports a large change's direction, and not its size. The other quantities are unchecked. No measured shift was compared for Ge. No measured shift was compared for In.", "limits": "There is no silicon channel, gate metal or fixed charge, and the layer was put at the interface by hand. The potentials have no explicit long-range electrostatics. PET-MAD's energies favour large dipoles more than r²SCAN's do, so it probably exaggerates differences between layers. The slab's free faces can set its gap. The melt's height is fixed by an assumed volume for each oxide, which the added thickness mostly repeats.", "note": "This is one small glass. Its step scatters from glass to glass by 0.6 to 1.2 V, depending on the layer, so only the mean of many is a prediction. A state's shares are as the DFT code divides it among the atoms, and another division would give other shares.", "zero_of_the_shifts": "The blank only adds HfO₂ to HfO₂, which should shift nothing, yet its vacuum step lies 0.26 ± 0.05 V from that of the stack with no layer, for an unknown cause. So the zero of these shifts is unsure by about that much, and those from the blank were mostly more negative than the measured ones. This layer's mean shift is negative from the blank and positive from the stack with no layer, so the calculation doesn't show which way it moves a threshold.", "threshold_shift_of_all_cells_V": {"mean": -0.031, "standard_error": 0.067, "cells": 126, "mean_from_the_stack_with_no_layer": 0.234}, "r2SCAN": {"vacuum_step_hafnia_less_silica_eV": -1.401, "slab_gap_eV": 3.444, "highest_filled_state_shares": {"O": 0.95, "Si": 0.0, "Hf": 0.04, "In": 0.01, "Ge": 0.0}, "lowest_empty_state_shares": {"O": 0.58, "Si": 0.04, "Hf": 0.06, "In": 0.27, "Ge": 0.05}, "threshold_shift_V": 0.035, "largest_force_left_eV_per_angstrom": 0.1, "dopants": {"Ge": {"effective_coordination_number": 4.38, "oxygen_bond_angstrom": 1.79, "share_of_its_oxygens_on_Si": 0.19, "share_of_its_oxygens_on_Hf": 0.62}, "In": {"effective_coordination_number": 4.5, "oxygen_bond_angstrom": 2.101, "share_of_its_oxygens_on_Si": 0.44, "share_of_its_oxygens_on_Hf": 0.56}}, "Si_O_Si_bridges": 42, "oxygens_on_one_Si": 12, "O_O_bonds": 0}, "structure_from_the_learned_potentials": {"cell_angstrom": [10.5, 10.5, 29.0], "elements": "O O O O O Si Si O Si Si Si Si O O O O O O Si O O O Si O Si Si O Si Si O O O O O O Si O O O O Si O O O O Si Si Si O O O Si Si Si O O O O O O O Si O O O Si O O Si Si O O Hf O O O Hf Hf O O O O Hf O O Hf O O Hf O Hf O O O Hf O O O O O Hf Hf O O O O O O O Hf O O O O O O O Hf Hf Hf Hf O O O O O Hf O O Hf Hf O O Hf Hf O O Hf Hf O Hf Hf O O O O O O In Ge O O Ge O O In Ge In O Ge O O In O O O", "tags": "0001110111010010110000111011001110100011000101001010110000100111100011111221121121211121112222111222211222222112111211222111222222121121121112211111111111111111111111", "positions_angstrom": [[0.65, 7.372, 8.592], [7.923, 1.244, 8.821], [8.606, 9.774, 5.808], [2.645, 8.743, 13.327], [4.592, 0.086, 12.936], [7.844, 6.82, 9.935], [7.054, 9.508, 6.251], [6.706, 7.373, 10.896], [8.121, 2.814, 9.168], [5.408, 6.728, 11.593], [3.577, 5.791, 7.183], [5.506, 7.554, 17.525], [9.646, 9.429, 8.116], [1.666, 3.479, 5.256], [9.064, 7.845, 10.14], [0.365, 2.667, 7.354], [10.406, 4.962, 11.753], [2.12, 6.985, 10.739], [6.63, 6.561, 6.986], [2.725, 1.775, 6.878], [2.504, 6.864, 6.584], [7.392, 6.573, 8.431], [3.728, 9.382, 12.284], [0.931, 1.246, 11.28], [6.523, 4.192, 13.131], [6.426, 0.661, 8.558], [5.62, 0.884, 9.991], [9.014, 4.298, 11.294], [10.016, 9.482, 6.548], [9.395, 3.806, 5.483], [9.321, 3.074, 10.248], [8.305, 5.381, 10.379], [4.673, 8.087, 12.057], [0.58, 0.2, 6.365], [7.372, 1.036, 11.849], [1.262, 1.297, 7.367], [8.175, 3.65, 7.796], [7.003, 2.709, 5.557], [6.792, 3.156, 10.065], [4.533, 5.931, 10.508], [0.353, 3.848, 6.207], [1.536, 0.612, 8.796], [5.041, 6.431, 7.275], [5.715, 2.914, 12.375], [3.737, 4.37, 6.437], [1.352, 4.528, 12.35], [5.783, 1.675, 5.866], [3.136, 2.977, 5.872], [8.064, 4.026, 12.566], [4.432, 2.27, 5.139], [2.961, 10.002, 10.953], [7.929, 3.869, 6.21], [2.953, 5.721, 10.226], [1.57, 0.099, 10.344], [6.676, 9.743, 7.824], [6.801, 7.912, 6.081], [5.627, 1.62, 7.501], [6.175, 0.134, 5.424], [5.852, 5.635, 12.721], [0.434, 5.36, 6.824], [0.163, 8.031, 6.131], [10.235, 8.497, 9.281], [1.206, 3.12, 13.101], [6.718, 4.221, 14.757], [0.565, 9.309, 10.402], [0.928, 6.899, 7.037], [2.892, 5.455, 8.614], [7.207, 5.324, 6.099], [6.301, 1.98, 11.092], [0.747, 1.578, 12.859], [2.428, 4.452, 11.139], [9.787, 1.299, 13.482], [8.155, 3.958, 16.26], [1.532, 0.115, 21.848], [10.276, 8.22, 23.858], [3.183, 6.346, 20.203], [8.27, 4.47, 19.772], [3.279, 1.532, 22.331], [9.849, 4.834, 15.563], [10.395, 1.203, 20.292], [6.781, 0.162, 23.803], [3.722, 2.243, 17.349], [10.277, 6.78, 22.335], [3.281, 9.751, 19.851], [5.324, 0.257, 18.194], [1.12, 5.631, 15.518], [5.028, 7.895, 22.044], [8.869, 2.172, 15.92], [1.188, 10.173, 19.813], [1.731, 0.966, 18.345], [5.029, 9.368, 23.433], [8.54, 5.366, 21.849], [3.278, 0.163, 23.804], [8.525, 7.892, 22.047], [6.693, 10.005, 16.67], [3.625, 1.95, 20.082], [1.252, 7.76, 15.582], [6.775, 8.221, 23.861], [5.028, 2.646, 22.041], [6.78, 5.411, 23.804], [5.029, 4.118, 23.432], [1.424, 5.606, 19.552], [5.261, 5.967, 17.37], [10.281, 5.412, 23.808], [3.279, 5.413, 23.806], [3.279, 8.222, 23.859], [8.54, 0.115, 21.849], [1.531, 5.365, 21.849], [10.281, 0.16, 23.806], [8.483, 7.803, 19.139], [9.432, 7.928, 17.374], [8.529, 2.644, 22.046], [1.655, 8.846, 18.228], [1.381, 3.712, 19.111], [7.044, 6.475, 20.119], [1.528, 7.893, 22.048], [6.557, 1.208, 20.23], [5.065, 5.68, 19.627], [3.277, 6.783, 22.333], [6.776, 6.782, 22.335], [1.529, 9.368, 23.434], [4.113, 4.141, 18.734], [2.646, 4.722, 16.185], [10.094, 6.372, 20.082], [5.033, 0.119, 21.848], [10.28, 2.971, 23.856], [8.529, 9.367, 23.433], [6.777, 2.972, 23.857], [1.531, 2.643, 22.044], [1.531, 4.117, 23.433], [8.532, 0.606, 19.63], [3.281, 2.971, 23.858], [7.259, 9.238, 19.874], [5.48, 2.456, 18.905], [6.778, 1.534, 22.333], [1.098, 6.252, 17.659], [8.334, 5.122, 17.945], [8.532, 4.117, 23.433], [5.293, 9.751, 19.983], [5.022, 7.815, 19.073], [4.488, 4.009, 16.395], [10.28, 1.53, 22.332], [5.03, 5.368, 21.847], [6.333, 4.017, 19.942], [8.125, 0.239, 17.733], [7.061, 8.041, 17.455], [0.2, 10.287, 15.786], [0.094, 8.9, 13.459], [6.608, 0.427, 13.569], [0.608, 7.936, 17.23], [4.195, 3.111, 14.719], [7.989, 10.141, 14.947], [2.577, 2.492, 18.746], [4.854, 8.68, 16.583], [6.284, 3.177, 17.224], [1.097, 7.635, 12.303], [9.402, 0.725, 15.13], [3.704, 1.195, 14.648], [5.651, 0.66, 15.372], [1.382, 9.519, 14.589], [1.585, 5.722, 13.455], [2.789, 10.1, 15.62], [3.321, 10.04, 17.573], [9.86, 9.27, 19.677], [1.818, 0.7, 13.679], [8.536, 2.643, 19.225]]}, "structure_after_r2SCAN": {"cell_angstrom": [10.5, 10.5, 29.0], "elements": "O O O O O Si Si O Si Si Si Si O O O O O O Si O O O Si O Si Si O Si Si O O O O O O Si O O O O Si O O O O Si Si Si O O O Si Si Si O O O O O O O Si O O O Si O O Si Si O O Hf O O O Hf Hf O O O O Hf O O Hf O O Hf O Hf O O O Hf O O O O O Hf Hf O O O O O O O Hf O O O O O O O Hf Hf Hf Hf O O O O O Hf O O Hf Hf O O Hf Hf O O Hf Hf O Hf Hf O O O O O O In Ge O O Ge O O In Ge In O Ge O O In O O O", "tags": "0001110111010010110000111011001110100011000101001010110000100111100011111221121121211121112222111222211222222112111211222111222222121121121112211111111111111111111111", "positions_angstrom": [[0.65, 7.372, 8.592], [7.923, 1.244, 8.821], [8.606, 9.774, 5.808], [2.606, 8.636, 13.217], [4.602, -0.044, 12.884], [7.859, 6.804, 9.932], [7.054, 9.508, 6.251], [6.702, 7.312, 10.889], [8.137, 2.808, 9.158], [5.428, 6.63, 11.592], [3.577, 5.791, 7.183], [5.527, 7.253, 17.388], [9.646, 9.429, 8.116], [1.666, 3.479, 5.256], [9.049, 7.86, 10.133], [0.365, 2.667, 7.354], [10.462, 4.906, 11.735], [2.156, 6.897, 10.745], [6.63, 6.561, 6.986], [2.725, 1.775, 6.878], [2.504, 6.864, 6.584], [7.392, 6.573, 8.431], [3.723, 9.272, 12.215], [0.982, 1.184, 11.28], [6.572, 4.118, 13.106], [6.426, 0.661, 8.558], [5.621, 0.881, 9.983], [9.059, 4.273, 11.266], [10.016, 9.482, 6.548], [9.395, 3.806, 5.483], [9.355, 3.06, 10.209], [8.376, 5.384, 10.372], [4.66, 7.968, 12.039], [0.58, 0.2, 6.365], [7.393, 1.006, 11.822], [1.262, 1.297, 7.367], [8.175, 3.65, 7.796], [7.003, 2.709, 5.557], [6.817, 3.146, 10.057], [4.564, 5.797, 10.524], [0.353, 3.848, 6.207], [1.536, 0.612, 8.796], [5.041, 6.431, 7.275], [5.735, 2.889, 12.331], [3.737, 4.37, 6.437], [1.394, 4.405, 12.325], [5.783, 1.675, 5.866], [3.136, 2.977, 5.872], [8.107, 3.975, 12.526], [4.432, 2.27, 5.139], [3.005, 9.935, 10.878], [7.929, 3.869, 6.21], [2.98, 5.633, 10.228], [1.601, 0.049, 10.323], [6.676, 9.743, 7.824], [6.801, 7.912, 6.081], [5.627, 1.62, 7.501], [6.175, 0.134, 5.424], [5.91, 5.578, 12.739], [0.434, 5.36, 6.824], [0.163, 8.031, 6.131], [10.234, 8.496, 9.281], [1.197, 3.012, 13.092], [6.779, 4.088, 14.727], [0.59, 9.273, 10.395], [0.928, 6.899, 7.037], [2.892, 5.455, 8.614], [7.207, 5.324, 6.099], [6.322, 1.958, 11.074], [0.763, 1.461, 12.859], [2.45, 4.337, 11.099], [9.8, 1.141, 13.448], [8.174, 3.715, 16.22], [1.556, -0.226, 21.731], [10.3, 7.88, 23.741], [3.211, 6.032, 20.092], [8.282, 4.148, 19.692], [3.303, 1.191, 22.214], [9.896, 4.545, 15.541], [10.412, 0.885, 20.173], [6.805, -0.179, 23.685], [3.757, 1.94, 17.228], [10.301, 6.44, 22.217], [3.318, 9.451, 19.741], [5.374, -0.053, 18.089], [1.153, 5.357, 15.477], [5.052, 7.554, 21.927], [8.816, 1.914, 15.848], [1.212, 9.863, 19.694], [1.752, 0.671, 18.245], [5.053, 9.027, 23.316], [8.564, 5.026, 21.731], [3.303, -0.178, 23.687], [8.55, 7.552, 21.929], [6.733, 9.696, 16.551], [3.659, 1.666, 19.95], [1.286, 7.523, 15.468], [6.799, 7.88, 23.744], [5.052, 2.305, 21.924], [6.804, 5.07, 23.686], [5.053, 3.777, 23.314], [1.456, 5.303, 19.448], [5.28, 5.672, 17.22], [10.306, 5.071, 23.691], [3.303, 5.072, 23.689], [3.304, 7.882, 23.741], [8.564, -0.226, 21.731], [1.555, 5.024, 21.732], [10.305, -0.18, 23.689], [8.516, 7.458, 19.009], [9.457, 7.606, 17.242], [8.553, 2.303, 21.929], [1.688, 8.566, 18.106], [1.42, 3.427, 18.982], [7.058, 6.158, 20.03], [1.552, 7.552, 21.93], [6.592, 0.882, 20.118], [5.088, 5.373, 19.514], [3.301, 6.442, 22.216], [6.8, 6.441, 22.217], [1.553, 9.027, 23.316], [4.147, 3.854, 18.604], [2.644, 4.381, 16.099], [10.125, 6.054, 19.982], [5.058, -0.222, 21.73], [10.305, 2.63, 23.738], [8.553, 9.026, 23.316], [6.801, 2.631, 23.74], [1.556, 2.303, 21.927], [1.555, 3.776, 23.316], [8.557, 0.283, 19.502], [3.305, 2.63, 23.74], [7.292, 8.909, 19.747], [5.516, 2.143, 18.798], [6.802, 1.193, 22.215], [1.156, 5.999, 17.566], [8.334, 4.902, 17.907], [8.556, 3.776, 23.315], [5.333, 9.42, 19.87], [5.044, 7.496, 18.94], [4.529, 3.766, 16.317], [10.304, 1.189, 22.214], [5.054, 5.027, 21.73], [6.347, 3.7, 19.848], [8.178, -0.099, 17.612], [7.081, 7.729, 17.344], [0.214, 10.083, 15.748], [0.066, 8.754, 13.427], [6.624, 0.294, 13.501], [0.63, 7.68, 17.104], [4.296, 2.895, 14.621], [8.005, 9.895, 14.824], [2.599, 2.189, 18.612], [4.881, 8.387, 16.454], [6.306, 2.914, 17.134], [1.051, 7.462, 12.289], [9.406, 0.487, 15.065], [3.723, 0.994, 14.637], [5.681, 0.417, 15.321], [1.388, 9.342, 14.53], [1.652, 5.581, 13.434], [2.822, 9.853, 15.54], [3.367, 9.746, 17.476], [9.895, 8.934, 19.548], [1.814, 0.574, 13.691], [8.537, 2.339, 19.076]]}, "run_times": ["melt and quench of 2 cells with the learned potential PET-MAD, 64 runs (166 atoms): 2,093 to 8,731 s each on 4 vCPUs (AMD EPYC, Intel Xeon).", "r²SCAN relaxation, 128 runs (166 atoms): 123 to 1,197 s each on 16 vCPUs (AMD EPYC, Intel Xeon).", "HSE06 single point, 4 runs (166 atoms): 577 to 977 s each on 16 vCPUs (AMD EPYC, Intel Xeon)."]}